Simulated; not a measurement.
{"kind": "a ferroelectric domain wall's energy and its barrier to moving", "material": "HfO₂", "phase": "the polar orthorhombic phase (Pca2₁), with its long axis a, its polar and spacer layers of oxygen stacked along b, and its polar axis c. Its non-polar parent is taken as the cubic fluorite", "condition": "a bulk crystal strained across its polar axis, by −2% in both directions, with c relaxed, as in a film", "wall": "180° wall on (100), with the tetragonal pattern kept and the polar layers shifted by half a cell", "domains": "B is A under the operation (a,−b,−c) about a cation's site of the cubic fluorite. The tetragonal pattern is the oxygen columns' alternating shift along a.", "route": "As the wall moves, each oxygen stays within its own tetrahedron of cations.", "method": "Plane-wave PAW DFT at 0 K, with no applied field and no zero-point energy, in our DFT code, whose builds are named with the runs below. The main method is r²SCAN+rVV10, on whose forces the structures were relaxed. The periodic cell has 120 sites and two walls, and is 51 Å long. Its first two vectors are the single domain's, and its third was free, under that domain's own stress, so that the energies are enthalpies. The two domains were joined at a plane and relaxed. After a first, narrower search, the learned potential PET-MAD relaxed 180 shaken or shifted copies of one wall, in 2 rounds that each began from the lowest form so far. DFT relaxed 4 forms, that of the first search included, each with the second wall made an image of the first, and the wall's energy is half of the cell's excess. A form was barred if it changed the middle of a domain, moved the wall, left over 11.5 Å with no polar row or reversed the polarisation more than once. The step is a climbing elastic band of 15 images, on which one wall moves by 2.56 Å to its next like place, everywhere at once. PET-MAD relaxed 9 starting paths, and DFT 1 of them, with steps that the potential proposed. For those starts and steps, a rough term for long-range electric fields was added to the potential. r²SCAN and PBEsol each relaxed the main method's form again, on its own relaxed crystal's lattice, and its band too if that form lasted. The values in LDA and HSE06 are single points on the main method's structures, stretched to each one's own lattice, which tend to agree better than separate relaxations would. Our DFT code's energies are on a 4×4×1 k-mesh through Γ, where the relaxations had it shifted, at a cutoff of 540 eV (510 in HSE06). Its search for lower electronic states was on for each of those points, which were closed shells, without spin. A real wall moves far more easily, by small nuclei and with the help of heat.", "numerical_checks": "In a few early wurtzites and PbTiO₃, VASP's wall energies and barriers on the same structures lay within 3% of these. In 19 walls a search three times as wide changed no energy by over 0.1%, and lowered no barrier by over 3.4 mJ/m² (7%). In short cells of 17 wurtzites and PbTiO₃ the RPA's wall energies lay 3 to 14% over r²SCAN's, and its barriers within 9%. In AgI, CuI and CuBr its energies were 25 to 290% higher, and its barriers up to 41%. In nine fluorites its energies lay within 3%, but for the Pbca wall's, which were about 10 mJ/m² (35 to 71%) lower, and its barriers were up to 54% higher. In longer cells GaN's values moved by under 1%, and the energy and barrier of PbTiO₃'s 90° wall by 1.5 and 11%.", "series": ["The 180° wall on (100), with the tetragonal pattern kept and the polar layers shifted by half a cell, moving so that each oxygen stays within its own tetrahedron of cations, in bulk HfO₂ that is strained across its polar axis, changing the biaxial strain"], "lab_check": "No measured wall energy, barrier or binding energy was found for HfO₂ or ZrO₂, so these values are unchecked. Of the first twelve 180° walls calculated in Hf₀.₅Zr₀.₅O₂, the main method's lowest is the one that is locally Pbca, which is the one that has been imaged (PMC8814215). That is a weak test, since earlier calculations agree. A preprint's line scans find more La at two of HfO₂'s walls than in the domains (arXiv:2603.15041), and our mark, set beforehand, was that La paired with a vacancy binds by over 0.05 eV at more than half of the walls. It does so at four of the six that were calculated, one of them by only 0.07 eV, and the other two give no binding, since the vacancy hops. That too is weak, as it tests only a sign, and our rule for telling a hop was settled after those runs.", "doubts": ["Some of these results are doubtful; see the notes after them."], "wall_energy_mJ_per_m2": {"r²SCAN+rVV10": 604.0, "r²SCAN": 555.8, "PBEsol": 555.0, "LDA": 608.5, "HSE06": 520.5}, "barrier_to_one_step_mJ_per_m2": {"r²SCAN+rVV10": 8.0, "PBEsol": 6.0, "LDA": 4.7}, "frame": "The wall lies in the xy plane, with the domain A above it and B below, and a step moves it upwards, so that B grows. From the non-polar parent, A's cations are shifted against its anions towards +x, and B's towards −x, and at a 90° wall both towards +z as well. A row is a line of atoms along x.", "in_r²SCAN+rVV10": {"single_domain": {"lattice_Å": {"a": 5.127, "b": 4.917, "c": 5.111}, "tensile_stress_GPa": {"a": -11.0, "b": -10.3, "c": 0.0}, "change_of_polarisation_as_the_wall_passes_by_Berry_phases_µC_per_cm2": 120.4}, "expansion_across_the_wall_pm": 8, "offset_of_A's_cation_lattice_from_B's_along_x_and_y_pm": [-19, 0], "rows_across_the_wall": {"columns": "element, height above the wall (Å), shift along x (Å) from the middle of its four cations in the cubic parent", "rows": ["O -9.0 0.004", "O -9.0 0.586", "O -6.4 0.009", "O -6.4 0.564", "O -3.8 0.026", "O -3.8 0.505", "O -1.3 -0.003", "O -1.3 0.396", "O 1.3 -0.397", "O 1.3 0.002", "O 3.8 -0.505", "O 3.8 -0.026", "O 6.4 -0.564", "O 6.4 -0.009", "O 9.0 -0.586", "O 9.0 -0.004"]}, "bonds_and_charges": {"about": "An ion's neighbours are the counter-ions within 1.27 times the mean of its three shortest bonds.", "in_a_domain": {"Hf": {"ions_by_number_of_neighbours": {"7": 4}, "shortest_mean_longest_bond_Å": [2.009, 2.125, 2.198], "least_and_most_Bader_charge": [2.73, 2.73]}, "O": {"least_and_most_Bader_charge": [-1.37, -1.36]}}, "within_2.9_Å_of_the_wall": {"Hf": {"ions_by_number_of_neighbours": {"7": 6}, "shortest_mean_longest_bond_Å": [2.003, 2.131, 2.386], "least_and_most_Bader_charge": [2.72, 2.73]}, "O": {"least_and_most_Bader_charge": [-1.39, -1.34]}}, "the_same_at_the_top_of_the_step": {"O": {"least_and_most_Bader_charge": [-1.39, -1.34]}, "Hf": {"ions_by_number_of_neighbours": {"7": 4}, "shortest_mean_longest_bond_Å": [2.023, 2.134, 2.408], "least_and_most_Bader_charge": [2.73, 2.73]}}}, "step": {"wall's_area_in_the_cell_Å2": 25.1, "images'_energies_meV": [0, 4, 9, 10, 12, 13, 10, 11, 12, 12, 12, 12, 10, 8, 5, 2, 0], "share_of_the_step's_dipole_by_formal_charges": [0.0, 0.11, 0.19, 0.3, 0.39, 0.49, 0.54, 0.54, 0.57, 0.62, 0.64, 0.75, 0.81, 0.83, 0.87, 0.93, 1.0], "furthest_move": "O, by 0.61 Å", "order": "The cell's 2 moving rows go partly out of step.", "field_that_would_tilt_every_image_below_the_start_to_first_order_MV_per_cm": 1.0}}, "in_r²SCAN": {"lattice_Å": {"a": 5.141, "b": 4.929, "c": 5.124}, "tensile_stress_GPa": {"a": -10.6, "b": -10.3, "c": 0.0}, "change_of_polarisation_as_the_wall_passes_by_Berry_phases_µC_per_cm2": 117.5}, "in_PBEsol": {"lattice_Å": {"a": 5.124, "b": 4.917, "c": 5.111}, "tensile_stress_GPa": {"a": -10.5, "b": -9.8, "c": 0.0}, "change_of_polarisation_as_the_wall_passes_by_Berry_phases_µC_per_cm2": 120.9}, "band_edges": {"about": "On the k-mesh, with the potentials lined up in the middles of the domains.", "r²SCAN+rVV10": {"gap_of_a_single_domain_eV": 4.966, "gap_of_the_cell_with_walls_eV": 4.868, "shifts_of_its_valence_and_conduction_edges_eV": [0.06, -0.04]}, "HSE06": {"gap_of_a_single_domain_eV": 6.102, "gap_of_the_cell_with_walls_eV": 6.026, "shifts_of_its_valence_and_conduction_edges_eV": [0.06, -0.02]}}, "structure_in_r²SCAN+rVV10": {"about": "The atoms within 5.5 Å of the plane where the domains were joined, in Å.", "cell": [[5.111, 0.0, 0.0], [0.0, 4.917, 0.0], [0.0, -0.001, 51.43]], "atoms": ["Hf 0.078 0.083 -4.998", "Hf 2.647 2.371 -5.322", "O 1.879 4.004 -4.441", "O 4.397 4.016 -3.340", "O 1.385 1.419 -3.740", "O 3.931 1.434 -3.988", "Hf 0.056 2.375 -2.447", "Hf 2.638 0.079 -2.725", "O 1.729 3.473 -1.775", "O 4.244 3.448 -0.910", "O 1.292 1.096 -1.039", "O 3.883 1.106 -1.475", "Hf -0.075 0.051 0.126", "Hf 2.630 2.510 -0.128", "O 1.262 3.554 1.037", "O 3.782 3.564 1.474", "O 0.825 1.013 1.774", "O 3.421 0.988 0.908", "Hf -0.084 2.537 2.724", "Hf 2.498 -0.085 2.446", "O 1.169 3.876 3.739", "O 3.734 3.892 3.986", "O 0.675 1.544 4.440", "O 3.269 1.556 3.339", "Hf -0.093 -0.088 5.321", "Hf 2.476 2.541 4.997"]}, "notes_on_the_results": {"doubts": ["In r²SCAN: The band didn't converge, so no barrier that rests on it is given.", "So flat a band is near the limit of its relaxation. "]}, "run_times": ["r²SCAN+rVV10 relaxation of the unit cell in our DFT code, with starts or steps proposed by the learned potential PET-MAD, and its Berry phases, 2 runs (12 atoms): 73 to 84 s each on 8 vCPUs (AMD EPYC).", "r²SCAN+rVV10 relaxations and elastic bands of a clean wall in our DFT code, with starts or steps proposed by the learned potential PET-MAD and a rough term for long-range fields (120 atoms): 3,033 s on 16 vCPUs (AMD EPYC).", "search for a wall's forms by the learned potential PET-MAD, with a rough term for long-range fields, 2 runs (120 atoms): 431 to 683 s each on 16 vCPUs (AMD EPYC, Intel Xeon).", "r²SCAN+rVV10 relaxation of a clean wall in our DFT code, with starts or steps proposed by the learned potential PET-MAD, 5 runs (120 atoms): 229 to 1,175 s each on 16 vCPUs (Intel Xeon).", "search for a wall's paths by the learned potential PET-MAD, with a rough term for long-range fields (120 atoms): 874 s on 16 vCPUs (AMD EPYC).", "r²SCAN+rVV10 elastic band of a clean wall in our DFT code, with starts or steps proposed by the learned potential PET-MAD and a rough term for long-range fields (120 atoms): 2,625 s on 16 vCPUs (AMD EPYC).", "r²SCAN+rVV10 single points in our DFT code, with a search for lower electronic states (120 atoms): 1,229 s on 16 vCPUs (Intel Xeon).", "LDA relaxation of the unit cell in our DFT code, with starts or steps proposed by the learned potential PET-MAD, and its Berry phases, 2 runs (12 atoms): 55 to 128 s each on 8 vCPUs (AMD EPYC).", "LDA single points in our DFT code, with a search for lower electronic states (120 atoms): 501 s on 16 vCPUs (Intel Xeon).", "HSE06 relaxation of the unit cell in our DFT code, with starts or steps proposed by the learned potential PET-MAD, 2 runs (12 atoms): 63 to 91 s each on 8 vCPUs (AMD EPYC, Intel Xeon).", "HSE06 single points in our DFT code, with a search for lower electronic states (120 atoms): 154 s on one H100.", "r²SCAN relaxation of the unit cell in our DFT code, with starts or steps proposed by the learned potential PET-MAD, and its Berry phases, 2 runs (12 atoms): 61 to 83 s each on 8 vCPUs (AMD EPYC).", "r²SCAN relaxations and elastic bands of a clean wall in our DFT code, with starts or steps proposed by the learned potential PET-MAD and a rough term for long-range fields (120 atoms): 3,250 s on 16 vCPUs (AMD EPYC).", "r²SCAN relaxation of a clean wall in our DFT code, with starts or steps proposed by the learned potential PET-MAD, 2 runs (120 atoms): 205 to 308 s each on 16 vCPUs (AMD EPYC, Intel Xeon).", "r²SCAN elastic band of a clean wall in our DFT code, with starts or steps proposed by the learned potential PET-MAD and a rough term for long-range fields, 3 runs (120 atoms): 1,970 to 3,225 s each on 16 vCPUs (AMD EPYC).", "r²SCAN single points in our DFT code, with a search for lower electronic states (120 atoms): 1,733 s on 16 vCPUs (AMD EPYC 9755).", "PBEsol relaxation of the unit cell in our DFT code, with starts or steps proposed by the learned potential PET-MAD, and its Berry phases, 2 runs (12 atoms): 63 to 74 s each on 8 vCPUs (AMD EPYC).", "PBEsol relaxations and elastic bands of a clean wall in our DFT code, with starts or steps proposed by the learned potential PET-MAD and a rough term for long-range fields (120 atoms): 2,816 s on 16 vCPUs (Intel Xeon).", "PBEsol relaxation of a clean wall in our DFT code, with starts or steps proposed by the learned potential PET-MAD, 2 runs (120 atoms): 179 to 265 s each on 16 vCPUs (Intel Xeon).", "PBEsol elastic band of a clean wall in our DFT code, with starts or steps proposed by the learned potential PET-MAD and a rough term for long-range fields, 2 runs (120 atoms): 2,089 to 2,240 s each on 16 vCPUs (AMD EPYC, Intel Xeon).", "PBEsol single points in our DFT code, with a search for lower electronic states (120 atoms): 240 s on 16 vCPUs (AMD EPYC)."]}